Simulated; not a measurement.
{"formula": "TeSe2", "space_group": "P2", "property": "band gap under pressure", "method": {"name": "r²SCAN+rVV10, from cells of slightly less and more volume with the shape and atoms relaxed, at 0 K", "program": "dft", "known_error": "In our tests of r²SCAN on nine mostly stiff crystals without moments, the gap's dE/d ln V was on average 1.0 eV from the measured one and its dE/dP 7 meV per GPa, though a soft crystal's error per GPa can be many times that."}, "notes": ["Its molecules, chains or layers are only weakly bound to one another, so the modulus, and any slope per GPa, is rough.", "The slopes leave out spin–orbit coupling, which can change them.", "The remaining notes are on the crystal's structure and ground state.", "With spin–orbit coupling a gap in r²SCAN+rVV10 is usually too narrow, so it needn't be nearer the real one than the gap without."], "caution": "The crystal's structure or ground state is in some doubt; see the notes after the results.", "structure": {"cell": {"a": 5.321, "b": 4.374, "c": 7.537, "beta": 90.73}, "sites": [["Te", "2e", 0.3282, 0, 0.1357], ["Se", "1a", 0, 0.6249, 0], ["Se", "1b", 0, 0.1876, 0.5], ["Se", "2e", 0.334, 0.5198, 0.61]], "relaxed_in": "r²SCAN+rVV10", "starting_structure": "a calculated one from the Alexandria database"}, "values": {"gap_slope_with_pressure_meV_per_GPa": -138, "gap_slope_with_log_volume_eV": 2.25, "least_direct_gap_slope_with_log_volume_eV": 3.55, "hydrostatic_bulk_modulus_GPa": 16.4}, "ground_state": {"method": "r²SCAN+rVV10", "program": "dft", "energy_above_hull_meV_per_atom": 30, "band_gap_eV": 0.49, "band_gap_with_spin_orbit_eV": 0.37, "magnetic_order": "none"}, "notes_on_the_results": {"notes": ["With 2% less and more volume (steps of 0.02 in ln V), and the shape and atoms relaxed, the pressure changes by +0.35 and −0.30 GPa, which is a bulk modulus of 16.4 GPa. Each 1% of volume changes a by −0.12%, b by 0.56% and c by 0.56%, and the angles too.", "The r²SCAN+rVV10 gap changes by −45 meV when squeezed and by +45 meV when stretched, so dE/d ln V is 2.25 eV and dE/dP is −137.8 meV per GPa.", "The least direct gap changes by −72 meV when squeezed and by +70 meV when stretched, so its dE/d ln V is 3.55 eV and its dE/dP is −216.9 meV per GPa.", "The remaining notes are on the crystal's structure and ground state.", "The crystal's relaxation moved far from the starting structure.", "The crystal's relaxation began in space group P1 with 6 atoms in the primitive cell, and ended within 0.03 Å of the higher symmetry of space group P2.", "The crystal lies 30 meV per atom above another structure of this formula, one from the Materials Project in space group C2.", "In r²SCAN+rVV10, a gap as narrow as this crystal's is often half the real one, or less."]}, "run_times": {"this_property": ["r²SCAN+rVV10 relaxation in a fixed cell, 11 runs (6 atoms, 224 k-points): from 6 s (1 step) to 95 s (5 steps) on 16 vCPUs, summing to 6.8 min.", "r²SCAN+rVV10 single point with band energies, 3 runs (6 atoms, 120 k-points): from 10 s (bands at 77 k-points) to 11 s (bands at 85 k-points) on 16 vCPUs (Intel Xeon), summing to 32 s.", "Together these used 2.0 vCPU-hours."]}}